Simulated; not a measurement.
{"material": "amorphous SiO₂/largely crystalline HfO₂ with an oxide layer of 75% Yb and 25% Ba", "family": "dipole layers between amorphous silica and largely crystalline hafnia", "design": {"dopant": "Ba", "codopant": "Yb", "share": 75}, "added_cations_1e14_per_cm2": {"Ba": 1.81, "Yb": 5.44}, "method": "Learned potentials made this structure. NEP89 quenched the two films, and PET-MAD relaxed them, and then, with every mass set to 25 u, melted the middle of the stack at 5000 K, held it at 3200 K for 4.5 ps, cooled it to 1400 K in 9 ps and then to 100 K, and relaxed it. r²SCAN in VASP at 420 eV (PAW, Γ point, dipole correction) then relaxed it for up to 12 steps, towards 0.12 eV/Å. Atoms tagged 0 stayed where the potentials put them, and those tagged 2 moved as one body. A threshold shift is the vacuum step of a blank, which is the same stack with a layer of HfO₂, less this stack's. The learned potential is poor for open 4f shells, so it melted Lu in place of Yb, and only the DFT relaxation tells the two apart. There Yb is trivalent, with its 4f electrons held in the core, so their levels are left out of the gap. Our DFT code has no PAW file of Eu, Gd or Yb with 4f in the core, so VASP calculated these cells. The undoped ones are our DFT code's.", "check_against_measurements": "This method missed its check: for six elements, differences between mean shifts were 0.32 V off, where 0.25 was allowed and predicting no change gives 0.44. That supports a large change's direction, and not its size. The other quantities are unchecked. No measured shift was compared for Ba. No measured shift was compared for Yb.", "limits": "There is no silicon channel, gate metal or fixed charge, and the layer was put at the interface by hand. The potentials have no explicit long-range electrostatics. PET-MAD's energies favour large dipoles more than r²SCAN's do, so it probably exaggerates differences between layers. The slab's free faces can set its gap. The melt's height is fixed by an assumed volume for each oxide, which the added thickness mostly repeats.", "note": "This is one small glass. Its step scatters from glass to glass by 0.6 to 1.2 V, depending on the layer, so only the mean of many is a prediction. A state's shares are of its weight inside VASP's PAW spheres, and another division would give other shares.", "zero_of_the_shifts": "The blank only adds HfO₂ to HfO₂, which should shift nothing, yet its vacuum step lies 0.26 ± 0.05 V from that of the stack with no layer, for an unknown cause. So the zero of these shifts is unsure by about that much, and those from the blank were mostly more negative than the measured ones.", "threshold_shift_of_all_cells_V": {"mean": -0.688, "standard_error": 0.084, "cells": 128, "mean_from_the_stack_with_no_layer": -0.423}, "r2SCAN": {"vacuum_step_hafnia_less_silica_eV": -1.315, "slab_gap_eV": 4.161, "highest_filled_state_shares": {"O": 0.91, "Si": 0.01, "Hf": 0.04, "Yb": 0.04, "Ba": 0.0}, "lowest_empty_state_shares": {"O": 0.14, "Si": 0.0, "Hf": 0.86, "Yb": 0.0, "Ba": 0.0}, "threshold_shift_V": -0.302, "largest_force_left_eV_per_angstrom": 0.137, "dopants": {"Ba": {"effective_coordination_number": 5.65, "oxygen_bond_angstrom": 2.759, "share_of_its_oxygens_on_Si": 0.4, "share_of_its_oxygens_on_Hf": 0.7}, "Yb": {"effective_coordination_number": 4.57, "oxygen_bond_angstrom": 2.161, "share_of_its_oxygens_on_Si": 0.52, "share_of_its_oxygens_on_Hf": 0.56}}, "Si_O_Si_bridges": 41, "oxygens_on_one_Si": 14, "O_O_bonds": 0}, "structure_from_the_learned_potentials": {"cell_angstrom": [10.5, 10.5, 29.0], "elements": "O O O O Si O Si O O O O O Si O O Si Si Si O Si Si O O O Si O Si O O Si O O O Si O O O O O Si Si O O Si O O O O O Si Si O O O O O O Si Si O Si O O O Si Si O O Si O O Si O O Hf Hf O O O O O O O O O Hf Hf O Hf O Hf Hf Hf Hf O O Hf O Hf O O O O O O O O Hf Hf O Hf Hf Hf O O O Hf O O O O O O Hf O Hf O O O O O O Hf Hf O O O Hf O O O O Hf Hf O Yb Yb Ba O O O Yb O Ba O O O Yb O O O Yb Yb", "tags": "1011000011011110101110010000111011011111000100010111010000001110010100101121121211222112121112222122121112122222112222212112111112122121111222121111111111111111111", "positions_angstrom": [[0.822, 6.911, 12.05], [8.443, 6.073, 7.669], [5.022, 4.456, 10.972], [5.726, 6.686, 9.983], [9.724, 2.888, 8.15], [2.887, 0.908, 7.854], [4.263, 3.494, 6.822], [10.034, 6.24, 5.659], [0.574, 8.7, 10.088], [7.159, 3.286, 13.778], [4.219, 4.968, 6.155], [9.472, 6.525, 10.147], [3.534, 1.772, 9.086], [3.185, 6.356, 10.47], [9.179, 8.391, 11.995], [7.697, 0.242, 5.68], [0.717, 0.505, 12.864], [8.454, 5.959, 6.035], [5.243, 9.969, 11.76], [2.745, 2.478, 11.963], [3.655, 5.201, 11.523], [3.634, 6.554, 8.017], [2.22, 6.694, 5.853], [7.482, 1.153, 11.213], [1.938, 1.7, 6.768], [7.77, 4.581, 5.445], [6.352, 8.117, 5.939], [4.83, 7.526, 5.795], [7.125, 5.377, 12.136], [5.116, 9.925, 10.174], [7.492, 4.786, 9.645], [3.028, 2.708, 6.066], [8.906, 8.868, 8.814], [8.889, 5.477, 9.098], [8.655, 2.882, 6.962], [9.312, 1.944, 9.427], [3.884, 7.83, 14.872], [8.849, 3.301, 11.69], [2.61, 1.97, 10.398], [8.936, 1.821, 11.016], [7.491, 9.409, 8.323], [9.236, 10.458, 5.236], [0.541, 7.594, 7.754], [8.162, 4.221, 12.874], [6.641, 9.567, 5.207], [3.904, 3.24, 8.414], [10.012, 4.357, 8.785], [6.67, 9.597, 9.708], [6.643, 8.289, 7.522], [4.205, 7.104, 9.444], [6.377, 5.335, 10.673], [2.842, 6.043, 16.694], [7.672, 0.173, 7.314], [4.123, 2.139, 12.647], [0.144, 10.117, 7.521], [0.609, 8.67, 5.352], [5.844, 3.1, 6.651], [0.024, 8.908, 8.602], [0.727, 7.261, 6.153], [7.322, 1.73, 5.128], [10.258, 7.619, 11.1], [2.539, 4.113, 11.873], [4.158, 8.724, 9.582], [1.306, 0.767, 5.596], [0.179, 10.134, 5.891], [2.641, 7.448, 15.902], [0.671, 2.4, 7.569], [1.498, 1.97, 12.886], [3.73, 6.478, 6.42], [7.495, 7.1, 5.393], [4.801, 0.87, 9.519], [7.357, 3.101, 6.034], [8.916, 5.194, 16.377], [0.15, 1.985, 20.036], [7.405, 7.211, 23.444], [1.158, 3.889, 19.762], [2.153, 5.764, 19.42], [8.553, 1.962, 23.872], [7.987, 3.7, 18.448], [8.879, 3.713, 22.059], [5.164, 0.121, 18.001], [4.883, 5.574, 20.132], [3.302, 5.458, 23.87], [0.905, 3.709, 21.866], [0.866, 8.961, 23.825], [1.054, 0.101, 19.791], [9.177, 2.163, 18.023], [8.554, 8.96, 23.872], [8.938, 9.15, 18.368], [6.153, 3.714, 21.86], [3.748, 9.195, 18.456], [4.094, 2.026, 18.029], [0.87, 7.252, 19.782], [7.405, 3.712, 23.446], [3.308, 8.965, 23.869], [6.112, 8.963, 23.814], [4.744, 8.964, 22.339], [1.743, 9.823, 12.538], [9.996, 8.962, 22.35], [3.307, 1.962, 23.868], [5.004, 1.753, 20.054], [3.624, 3.712, 22.051], [6.775, 7.966, 13.482], [7.27, 0.243, 13.78], [2.636, 0.545, 18.666], [3.629, 7.212, 22.059], [7.375, 6.376, 18.614], [4.744, 1.964, 22.339], [7.408, 0.21, 23.446], [0.863, 1.963, 23.827], [9.996, 1.963, 22.351], [2.158, 3.71, 23.449], [6.303, 0.24, 19.738], [0.044, 10.463, 18.071], [8.877, 7.215, 22.054], [6.108, 5.462, 23.816], [2.158, 7.212, 23.45], [6.155, 7.21, 21.858], [0.907, 7.214, 21.865], [7.329, 8.862, 19.542], [3.628, 0.214, 22.052], [2.904, 3.433, 18.916], [7.761, 1.99, 16.529], [2.162, 0.211, 23.451], [6.204, 5.698, 15.395], [9.05, 5.407, 18.302], [10.071, 7.349, 18.23], [10.33, 1.891, 16.348], [8.137, 0.674, 18.985], [0.86, 5.466, 23.818], [10.21, 5.465, 20.218], [8.55, 5.464, 23.869], [4.741, 5.461, 22.341], [3.897, 5.291, 18.358], [6.112, 1.964, 23.813], [4.913, 9.077, 20.204], [0.093, 3.872, 18.125], [5.425, 6.79, 14.095], [8.555, 9.312, 16.465], [8.88, 0.212, 22.06], [0.906, 0.211, 21.87], [6.155, 0.211, 21.86], [6.049, 7.23, 19.723], [9.992, 5.465, 22.345], [0.16, 0.213, 14.383], [2.326, 7.893, 12.989], [1.411, 0.456, 16.338], [9.101, 7.282, 14.632], [2.492, 8.817, 16.828], [1.395, 7.335, 14.862], [9.98, 0.821, 11.81], [6.116, 1.678, 12.77], [5.052, 3.798, 17.49], [0.746, 4.125, 15.248], [3.958, 6.127, 12.826], [2.199, 8.766, 19.709], [2.993, 1.794, 16.394], [7.387, 9.455, 12.092], [10.186, 9.03, 20.241], [4.622, 7.344, 18.226], [9.318, 4.916, 13.688], [8.648, 0.563, 15.283], [7.011, 4.0, 16.351]]}, "structure_after_r2SCAN": {"cell_angstrom": [10.5, 10.5, 29.0], "elements": "O O O O Si O Si O O O O O Si O O Si Si Si O Si Si O O O Si O Si O O Si O O O Si O O O O O Si Si O O Si O O O O O Si Si O O O O O O Si Si O Si O O O Si Si O O Si O O Si O O Hf Hf O O O O O O O O O Hf Hf O Hf O Hf Hf Hf Hf O O Hf O Hf O O O O O O O O Hf Hf O Hf Hf Hf O O O Hf O O O O O O Hf O Hf O O O O O O Hf Hf O O O Hf O O O O Hf Hf O Yb Yb Ba O O O Yb O Ba O O O Yb O O O Yb Yb", "tags": "1011000011011110101110010000111011011111000100010111010000001110010100101121121211222112121112222122121112122222112222212112111112122121111222121111111111111111111", "positions_angstrom": [[0.812, 7.028, 12.08], [8.443, 6.073, 7.669], [5.029, 4.55, 10.998], [5.724, 6.747, 9.924], [9.724, 2.888, 8.15], [2.887, 0.908, 7.854], [4.263, 3.494, 6.822], [10.034, 6.24, 5.659], [0.588, 8.72, 10.078], [7.173, 3.521, 13.754], [4.219, 4.968, 6.155], [9.487, 6.54, 10.153], [3.507, 1.793, 9.086], [3.194, 6.484, 10.49], [9.139, 8.508, 11.906], [7.697, 0.242, 5.68], [0.592, 0.68, 12.808], [8.454, 5.959, 6.035], [5.207, 9.921, 11.743], [2.661, 2.59, 11.905], [3.664, 5.321, 11.54], [3.634, 6.554, 8.017], [2.22, 6.694, 5.853], [7.316, 1.434, 11.167], [1.938, 1.7, 6.768], [7.77, 4.581, 5.445], [6.352, 8.117, 5.939], [4.83, 7.526, 5.795], [7.137, 5.565, 12.087], [5.11, 9.96, 10.156], [7.486, 4.815, 9.638], [3.028, 2.708, 6.066], [8.904, 8.859, 8.803], [8.901, 5.489, 9.102], [8.655, 2.882, 6.962], [9.283, 1.989, 9.445], [3.901, 8.248, 14.663], [8.866, 3.478, 11.688], [2.547, 2.046, 10.357], [8.821, 1.998, 11.01], [7.491, 9.409, 8.323], [9.236, 10.458, 5.236], [0.541, 7.594, 7.754], [8.186, 4.451, 12.846], [6.641, 9.567, 5.207], [3.904, 3.24, 8.414], [10.012, 4.357, 8.785], [6.682, 9.679, 9.7], [6.643, 8.289, 7.522], [4.205, 7.164, 9.41], [6.382, 5.424, 10.643], [2.898, 6.551, 16.573], [7.672, 0.173, 7.314], [3.997, 2.185, 12.645], [0.144, 10.117, 7.521], [0.609, 8.67, 5.352], [5.844, 3.1, 6.651], [0.024, 8.908, 8.602], [0.727, 7.261, 6.153], [7.322, 1.73, 5.128], [10.231, 7.671, 11.096], [2.537, 4.231, 11.838], [4.164, 8.786, 9.495], [1.306, 0.767, 5.596], [0.179, 10.134, 5.891], [2.682, 7.935, 15.744], [0.671, 2.4, 7.569], [1.34, 2.147, 12.746], [3.73, 6.478, 6.42], [7.495, 7.1, 5.393], [4.771, 0.916, 9.554], [7.357, 3.101, 6.034], [8.85, 5.717, 16.297], [0.167, 2.539, 19.883], [7.422, 7.788, 23.279], [1.151, 4.453, 19.605], [2.127, 6.318, 19.235], [8.57, 2.539, 23.707], [8.033, 4.183, 18.35], [8.896, 4.29, 21.894], [5.146, 0.681, 17.858], [4.845, 6.148, 20.005], [3.32, 6.035, 23.704], [0.922, 4.286, 21.701], [0.883, 9.538, 23.659], [1.058, 0.645, 19.64], [9.226, 2.658, 17.888], [8.572, 9.537, 23.707], [8.934, 9.708, 18.241], [6.171, 4.291, 21.694], [3.755, 9.735, 18.302], [4.062, 2.566, 17.91], [0.854, 7.798, 19.626], [7.423, 4.288, 23.28], [3.326, 9.542, 23.703], [6.13, 9.54, 23.648], [4.762, 9.541, 22.174], [1.596, 10.011, 12.403], [10.014, 9.539, 22.185], [3.325, 2.539, 23.703], [5.002, 2.299, 19.912], [3.642, 4.288, 21.886], [6.852, 8.212, 13.437], [7.231, 0.522, 13.717], [2.626, 1.073, 18.508], [3.646, 7.789, 21.894], [7.352, 6.813, 18.597], [4.762, 2.54, 22.173], [7.425, 0.787, 23.28], [0.881, 2.54, 23.662], [10.013, 2.54, 22.186], [2.175, 4.287, 23.284], [6.294, 0.79, 19.576], [0.042, 11.03, 17.934], [8.895, 7.792, 21.889], [6.125, 6.039, 23.651], [2.175, 7.788, 23.284], [6.172, 7.787, 21.692], [0.924, 7.791, 21.7], [7.275, 9.403, 19.304], [3.645, 0.791, 21.887], [2.893, 3.98, 18.796], [7.778, 2.445, 16.467], [2.18, 0.788, 23.285], [6.082, 6.06, 15.362], [9.034, 5.915, 18.202], [10.029, 7.886, 18.112], [10.342, 2.392, 16.169], [8.162, 1.2, 18.894], [0.878, 6.043, 23.652], [10.214, 6.02, 20.07], [8.568, 6.041, 23.703], [4.759, 6.038, 22.176], [3.897, 5.816, 18.238], [6.129, 2.541, 23.647], [4.895, 9.653, 20.055], [0.105, 4.407, 17.968], [5.421, 7.118, 13.996], [8.558, 9.846, 16.36], [8.898, 0.788, 21.894], [0.924, 0.788, 21.704], [6.173, 0.788, 21.694], [6.025, 7.782, 19.575], [10.009, 6.042, 22.179], [0.138, 0.459, 14.364], [2.342, 8.139, 12.814], [1.419, 0.958, 16.211], [9.154, 7.684, 14.578], [2.56, 9.329, 16.64], [1.423, 7.746, 14.739], [9.741, 0.914, 11.867], [6.038, 1.949, 12.787], [5.044, 4.301, 17.412], [0.822, 4.619, 15.18], [3.977, 6.249, 12.834], [2.174, 9.306, 19.505], [2.963, 2.355, 16.268], [7.41, 9.697, 12.049], [10.188, 9.593, 20.093], [4.623, 7.896, 18.093], [9.316, 5.188, 13.654], [8.628, 1.062, 15.141], [7.014, 4.447, 16.314]]}, "run_times": ["melt and quench of 2 cells with the learned potential PET-MAD, 64 runs (163 atoms): 3,443 to 9,035 s each on 4 vCPUs (AMD EPYC, Intel Xeon).", "r²SCAN relaxation in VASP, 128 runs (163 atoms): 1,469 to 5,126 s each on 16 vCPUs (AMD EPYC, Intel Xeon).", "HSE06 single point in VASP, 4 runs (163 atoms): 1,320 to 2,649 s each on 16 vCPUs (AMD EPYC, Intel Xeon)."]}